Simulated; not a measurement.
{"formula": "Ca4MnN4", "space_group": "P-1", "property": "orbital make-up of the electronic states", "method": {"name": "r²SCAN, with Löwdin's projections of the states", "program": "our DFT code", "known_error": "In our tests on 61 crystals, our DFT code and VASP agreed within 0.05 eV on a centre and 1 point on a share nine times in ten, but another choice of orbitals often changes a share by 10 to 60% of itself, and typically moves a centre by 0.1 eV, or by 0.3 for an early metal's d and 0.7 for a metal's p."}, "notes": ["Our DFT code projects the states on free atoms' orbitals, made orthogonal by Löwdin's method, and our own script averages over energy, so counts and shares are approximate.", "A shell's centre is the mean energy of the middle 80% of its filled states, over all its element's atoms, and its marks are the means around their 10% and 90% points. Its count includes its share of the bonds, so a formally empty shell has one too.", "What a shell has below the lowest energy that is counted, as in the 2s bands of N, O and F, is left out, so its count can be short.", "Energies are from the valence-band top, and states are counted down to −12 eV. A shell may have gaps between its marks, so its centre is a mean and needn't be a level. Weight in a distant band can pull a mark far out, and the centre too.", "The shares of the highest filled and the lowest empty state are means over any states that are degenerate with them. Those within 0.3 eV can differ, since a flatter band nearby can outweigh that state.", "The rest of the states lies in shells that aren't named, such as most elements' outer s, or in no orbital, as between the atoms. Most metals' empty p shells aren't projected on, so their neighbours' counts and shares take in part of that weight.", "The empty d shell of Ca is projected on for the shares, and not for the counts.", "The d shell of Ca is wide enough to take in part of the neighbours' states, so its weight in the filled states can be too high.", "The remaining notes are on the crystal's structure and ground state.", "r²SCAN can choose the wrong magnetic order, or give one to a crystal that really has none."], "caution": "The crystal's structure or ground state is in some doubt; see the notes after the results.", "structure": {"cell": {"a": 5.951, "b": 5.924, "c": 8.658, "alpha": 71.28, "beta": 78.81, "gamma": 68.78}, "sites": [["Ca", "2i", 0.2118, 0.434, 0.3351], ["Ca", "2i", 0.2311, 0.9564, 0.118], ["Ca", "2i", 0.2716, 0.5142, 0.9299], ["Ca", "2i", 0.2739, 0.7845, 0.5233], ["Mn", "2i", 0.2769, 0.1519, 0.7471], ["N", "2i", 0.0261, 0.2943, 0.8886], ["N", "2i", 0.0795, 0.1738, 0.5931], ["N", "2i", 0.4728, 0.3612, 0.6968], ["N", "2i", 0.4937, 0.8361, 0.8472]], "relaxed_in": "r²SCAN", "starting_structure": "a calculated one from the Materials Project"}, "values": {"filled_shells": {"Mn 3d": {"electrons_per_atom": 5.1, "centre_eV": -3.52, "lower_mark_eV": -4.9, "upper_mark_eV": -0.6}, "N 2p": {"electrons_per_atom": 4.6, "centre_eV": -3.02, "lower_mark_eV": -4.4, "upper_mark_eV": -1.5}}, "shares_within_0.3_eV_of_the_valence_band_top_percent": {"N 2p": 40, "Mn 3d": 36, "Ca 3d": 16, "the rest": 7}, "shares_within_0.3_eV_of_the_conduction_band_bottom_percent": {"Mn 3d": 34, "Ca 3d": 27, "N 2p": 27, "the rest": 12}, "shares_of_the_highest_filled_state_percent": {"N 2p": 44, "Mn 3d": 36, "Ca 3d": 13, "the rest": 7}, "shares_of_the_lowest_empty_state_percent": {"Mn 3d": 36, "Ca 3d": 29, "N 2p": 25, "the rest": 9}}, "ground_state": {"method": "r²SCAN", "program": "our DFT code", "energy_above_hull_meV_per_atom": 73, "magnetic_order": "antiferromagnetic"}, "notes_on_the_results": {"notes": ["The remaining notes are on the crystal's structure and ground state.", "Another structure of this formula, one from the Materials Project in space group Pnma, lies 7 meV per atom below the crystal.", "Without a U, the gap in r²SCAN of a compound with moments on an open d shell can be several times too narrow."]}, "run_times": {"this_property": ["Our DFT code, r²SCAN single point with density of states, 2 runs (36 atoms, 60 k-points, 420-point k-mesh for the density of states, spin-polarised): 13 to 14 min each on 16 vCPUs (Intel Xeon).", "Of these, the runs added for the analysis of the shells (methods run: r²SCAN) used 3.7 vCPU-hours.", "Of these, the runs added for the analysis of the band edges (methods run: r²SCAN) used 3.5 vCPU-hours.", "A calculation may also rest on runs that weren't added for it."]}}